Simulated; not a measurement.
{"formula": "NaZn2(SO3)2(OH)·H2O", "space_group": "P-1", "property": "band gap", "method": {"name": "HSE06, without phonons or spin–orbit coupling, but for the values that name the coupling", "program": "dft"}, "notes": ["HSE06's band edges were sought on its k-mesh, at points where the ground state's bands lie at or near their edges, and where its own levels pointed to a narrower gap. So a place that symmetry doesn't fix is usually taken from those bands, and is only rough.", "Coordinates of k are in the reciprocal axes of the conventional cell."], "values": {"band_gap_eV": 6.22, "gap_type": "indirect, but nearly direct", "valence_top_at": "zone-boundary point k = (0, 0.5, −0.5)", "conduction_bottom_at": "near k = (0.07, −0.35, 0.42)", "least_direct_gap_eV": 6.24, "least_direct_gap_at": "near k = (0.07, −0.4, 0.39)", "band_gap_with_spin_orbit_eV": 6.22}, "structure": {"cell": {"a": 6.27, "b": 7.7, "c": 8.806, "alpha": 101.13, "beta": 109.45, "gamma": 111.83}, "sites": [["Na", "2i", 0.0752, 0.1803, 0.4154], ["Zn", "1a", 0, 0, 0], ["Zn", "1d", 0.5, 0, 0], ["Zn", "2i", 0.3171, 0.8287, 0.3053], ["H", "2i", 0.0476, 0.5517, 0.7649], ["H", "2i", 0.1147, 0.7159, 0.9928], ["H", "2i", 0.203, 0.4495, 0.2299], ["S", "2i", 0.2545, 0.2596, 0.8029], ["S", "2i", 0.432, 0.6923, 0.647], ["O", "2i", 0.0152, 0.8326, 0.3481], ["O", "2i", 0.0902, 0.5116, 0.203], ["O", "2i", 0.2137, 0.8565, 0.0695], ["O", "2i", 0.2304, 0.0819, 0.8696], ["O", "2i", 0.2923, 0.2587, 0.2364], ["O", "2i", 0.3148, 0.7393, 0.7667], ["O", "2i", 0.4148, 0.2602, 0.7065], ["O", "2i", 0.4709, 0.8584, 0.5692]], "relaxed_in": "r²SCAN+rVV10", "starting_structure": "a calculated one from the Materials Project"}, "ground_state": {"method": "r²SCAN+rVV10", "program": "dft", "energy_above_hull_meV_per_atom": 88, "band_gap_eV": 5.06, "magnetic_order": "none"}, "notes_on_the_results": {"notes": ["At their nearest, the two edges' k-points lie 0.18 Å⁻¹ apart.", "Spin–orbit coupling doesn't change the gap in r²SCAN on this structure, and so is taken not to change HSE06's."], "on_the_method": {"known_error": "In our tests on 19 crystals other than halides to which it gave over 6 eV, HSE06 missed the measured gap, mostly an edge of absorption, by 0.65 eV on average, and was usually too narrow."}}, "run_times": {"this_property": ["HSE06 single point with band energies (32 atoms, 3×3×3 k-mesh, bands at 11 k-points): 52 s on 16 vCPUs (AMD EPYC).", "r²SCAN single point, 2 runs (32 atoms): 8 s (36 k-points) and 20 s (120 k-points) on 16 vCPUs (AMD EPYC).", "r²SCAN single point with band energies, 3 runs (32 atoms, 36 k-points): from 10 s (bands at 102 k-points) to 15 s (bands at 53 k-points) on 16 vCPUs (AMD EPYC), summing to 37 s.", "r²SCAN+SOC single point with band energies (32 atoms, 36 k-points, with a search for the band edges over many further k-points): 27 s on 16 vCPUs (AMD EPYC).", "Together these used 38 vCPU-minutes.", "Of these, the runs added for a study of the band edges with spin–orbit coupling (methods run: r²SCAN, r²SCAN+SOC) used 25 vCPU-minutes.", "A calculation may also rest on runs that weren't added for it."]}}